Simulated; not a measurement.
{"step": "Ru(dmbd)(CO)2* → Ru(CO)2* + dmbd*", "abbreviations": {"dmbd": "2,3-dimethylbutadiene, C6H10"}, "face": "Ru(10-15)", "about": "Part of a network of reactions for the thermal atomic layer deposition of Ru on itself. The slab was cut from the crystal at rev-vdW-DF2's lattice (a = 2.711, c = 4.276 Å), and is 7.2 Å thick, with its lowest 50% of atoms held. It has narrow (0001) terraces, between steps of both close-packed sorts. In rev-vdW-DF2's tests of this slab with Cl, CO and an adatom, a finer k-mesh than the energies' moved an energy of adsorption by up to 0.01 eV (0.6%), a wider cell (where the site was the same) by 0.01 eV (0.6%), and more held layers by 0.13 eV (7.0%), where the percentages are of those energies' mean size.", "method": "Plane-wave PAW DFT in our DFT code. rev-vdW-DF2 made the structures and vibrations, from starts that learned potentials proposed, and r²SCAN+rVV10, optB88-vdW and RPBE are single points on those structures. optB88-vdW is close kin to rev-vdW-DF2, so their agreement shows little, and RPBE has no dispersion, so it binds large fragments too weakly. A star marks what is adsorbed. Each fragment is alone in its cell on a clean face, where a film that grows is crowded and rough. Energies are electronic, with no zero-point energy unless they say so. The slab is Ru100, with its lowest 50 atoms held, in a cell of 1.69 nm² by 25 Å, with a dipole correction. Its k-mesh is 2×2 shifted for structures and 2×2 shifted for energies, which are extrapolated from a Gaussian smearing of 0.2 eV. Each energy had a search for lower electronic states. rev-vdW-DF2's also tested for a magnet, and the other methods have spin only where it found one. Wavenumbers are with the slab held still, so by the reduced mass the stretch of a bond to one of its atoms is too low, by up to about half where that atom is much the lighter. Reactants and products are each at their lowest found, and apart, from runs that aren't among those timed here. Atoms count as bonded within 1.22 times the sum of their covalent radii plus 0.1 Å, and hollows of different stacking aren't told apart.", "search": "The learned potential PET-MAD began 64 scans, and refined the lowest, which it also tried at 24 other places. Another learned potential climbed from 32 copies of the lowest tops. DFT tried 4 of the lowest paths, and a lower one may exist. Moves between sites and conformers are taken to be faster than the step. One calculator jumped between all these structures, which is the likely cause of any warning on its trajectory's energy.", "known_errors": ["Against 15 barriers of small molecules on Ru, Rh, Ir and NiAl, derived from measurements (three are those of functionals that match molecular beams, one of them RPBE), the mean absolute error was 0.41 eV (46% of the mean size) in rev-vdW-DF2, 0.50 (55%) in r²SCAN+rVV10, 0.35 (39%) in optB88-vdW and 0.16 (18%) in RPBE. On average rev-vdW-DF2 put the 7 from the gas 0.56 eV (77%) too low, the 5 splittings on the surface 0.29 eV (31%) too low and the 3 recombinations 0.28 eV (22%) too high. In rev-vdW-DF2, 29 differences between them of over 0.2 eV (0.87 on average) were 58% off, and 86% had the right sign. So rev-vdW-DF2 missed our pass mark (0.2 eV and 25%, with differences under 50% off and 85% right in sign). RPBE met it. Trends between faces are barely tested. No measured case had a halogen, a precursor or a large ligand, or was on Mo or a silicide.", "In all 26 whole reactions that were checked against tabulated enthalpies (of metal halides, carbonyls and RuO₄), all four methods put the way from the gaseous precursor to the film too far uphill, by a mean 1.6 to 1.9 eV a molecule (47% to 57% of the mean size). Their spread doesn't show this error, and how it's shared among the steps is unknown.", "A random 162 steps were searched again on PET-MAD alone, about three times as hard and from another seed. In rev-vdW-DF2 its top was over 0.1 eV lower (about 14% of a typical barrier) in 24, and that much higher in 11. Only 10 of the lower ones were converged saddles that lead to the products, and those were at most 0.5 eV lower.", "As a test of the program alone, VASP made r²SCAN+rVV10 single points on the same structures for 1099 steps of smaller fragments without spin. Its barriers differed from our DFT code's by a mean 0.004 eV (0.6% of their mean size), and by at most 0.03."], "outcome": "The top is a saddle that was converged on DFT's forces, with a negative curvature along its mode. DFT relaxations from its two sides gave the structures before and after it. Those could stop at 0.05 eV/Å, so either may be a shelf and no true minimum. The Ru–C distance is already 2.69 Å in the minimum before this saddle, as such a bond is stretched in the reactant too.", "top_above_the_reactants_eV": {"rev-vdW-DF2": 0.45, "r²SCAN+rVV10": 0.49, "optB88-vdW": 0.46, "RPBE": 0.39, "range": "0.10 eV, 22% of their mean size (0.04 eV without RPBE)"}, "reaction_energy_eV": {"rev-vdW-DF2": -0.16, "r²SCAN+rVV10": -0.08, "optB88-vdW": -0.15, "RPBE": -0.51, "range": "0.43 eV, 191% of their mean size (0.08 eV without RPBE)", "signs": "agree"}, "rates": {"about": "By transition-state theory, at kT/h over the highest in free energy of the top and the two sides, with no tunnelling, diffusion or count of equivalent paths. Where two fragments meet, a constant is per site, and is to be multiplied by both coverages. The adsorbate's atoms vibrate harmonically on a rigid slab, with imaginary modes and those under 50 cm⁻¹ raised to that, which understates the entropy of what is loosely bound.", "°C": [200, 300, 400], "forward": {"rev-vdW-DF2_zero_point_change_to_the_top_eV": -0.02, "rev-vdW-DF2_prefactor_over_the_top_at_300_°C_per_s": "1.8e+12", "log10_rate_constant_per_s": {"rev-vdW-DF2": [7.6, 8.5, 9.0], "r²SCAN+rVV10": [7.1, 8.0, 8.7], "optB88-vdW": [7.5, 8.3, 8.9], "RPBE": [8.3, 9.0, 9.5], "range": [1.2, 1.0, 0.8], "range_without_RPBE": [0.5, 0.5, 0.3]}}, "backward": {"rev-vdW-DF2_zero_point_change_to_the_top_eV": -0.01, "rev-vdW-DF2_prefactor_over_the_top_at_300_°C_per_s": "4.2e+11", "log10_rate_constant_per_s": {"rev-vdW-DF2": [5.4, 6.4, 7.2], "r²SCAN+rVV10": [5.6, 6.7, 7.4], "optB88-vdW": [5.3, 6.4, 7.1], "RPBE": [2.3, 3.9, 5.0], "range": [3.3, 2.8, 2.4], "range_without_RPBE": [0.3, 0.3, 0.3]}}}, "in_rev-vdW-DF2": {"apart": {"Ru(dmbd)(CO)2*": "Ru to 5 Ru; C to 2 Ru (×2); C to 1 Ru (×4)", "Ru(CO)2*": "Ru to 5 Ru; C to 1 Ru; C to 2 Ru", "dmbd*": "C to 1 Ru (×3); C to 2 Ru"}, "along_the_path": {"before": {"eV_against_the_top_on_the_structures_mesh": -0.42, "parting_Ru1–C11_Å": 2.69, "bonded": "Ru to 5 Ru; C to 2 Ru (×2); C to 1 Ru (×4)"}, "top": {"eV_against_the_top_on_the_structures_mesh": 0.0, "parting_Ru1–C11_Å": 3.81, "bonded": "Ru to 4 Ru; C to 2 Ru (×2); C to 1 Ru (×3); C to 3 Ru; O to 1 Ru (×2)"}, "after": {"eV_against_the_top_on_the_structures_mesh": -0.72, "parting_Ru1–C11_Å": 4.66, "bonded": "Ru to 5 Ru; C to 2 Ru (×3); C to 1 Ru (×3)"}}, "at_the_top": {"bonds_to_the_slab_Å": {"Ru1–Ru(s)": [2.43, 2.72, 2.76, 2.92], "C2–Ru(s)": [2.27, 2.42], "C5–Ru(s)": [2.13], "C10–Ru(s)": [2.48], "C11–Ru(s)": [2.15], "C18–Ru(s)": [2.15, 2.17, 2.33], "O19–Ru(s)": [2.15], "C20–Ru(s)": [2.19, 2.29], "O21–Ru(s)": [2.19]}, "own_bonds_Å": {"C2–C5": 1.45, "C5–C6": 1.51, "C5–C10": 1.46, "C10–C11": 1.44, "C10–C14": 1.52, "Ru1–C18": 2.01, "C18–O19": 1.26, "Ru1–C20": 1.93, "C20–O21": 1.24}, "bader_charge_e": -1.37, "bader_charges_e": {"Ru1": 0.35, "C2": -0.23, "C5": -0.09, "C6": 0.03, "C10": -0.09, "C11": -0.17, "C14": 0.03, "C18": 0.31, "O19": -1.06, "C20": 0.43, "O21": -1.08}, "work_function_eV": {"clean": 4.87, "with_it": 4.65}, "d_band_centre_of_the_bonded_atoms_when_clean_eV": -1.4, "largest_move_of_a_slab_atom_Å": 0.11, "wavenumbers_cm-1": "41i 68 70 90 96 118 142 166 168 188 202 205 235 272 285 301 307 314 343 352 390 402 427 433 438 446 471 559 644 677 692 853 868 909 960 976 986 998 1009 1148 1210 1278 1329 1340 1348 1356 1388 1404 1414 1428 1439 1448 1473 2860 2910 2912 2974 2994 3000 3004 3024 3072 3076", "structure_Å": "Ru1 0.00 0.00 0.87; C2 -1.00 7.22 1.83; H3 -0.17 7.79 2.25; H4 -1.99 7.68 2.04; C5 -0.99 5.77 1.92; C6 -2.29 5.05 2.16; H7 -3.14 5.67 1.83; H8 -2.36 4.09 1.64; H9 -2.41 4.87 3.25; C10 0.29 5.06 2.03; C11 0.34 3.62 2.00; H12 1.17 3.16 2.54; H13 -0.59 3.05 2.04; C14 1.50 5.78 2.60; H15 2.41 5.19 2.42; H16 1.37 5.89 3.69; H17 1.67 6.78 2.18; C18 -1.86 -0.77 0.97; O19 -2.69 -1.21 1.81; C20 1.86 -0.31 1.28; O21 2.70 -0.94 1.93; Ru(s) 0.17 0.32 -1.54; Ru(s) -2.41 0.48 -0.70; Ru(s) -1.08 -1.96 -0.68; Ru(s) 2.20 1.36 -0.10; Ru(s) -1.65 8.52 -0.11; Ru(s) -0.39 6.17 -0.09; Ru(s) 0.93 3.78 -0.07; Ru(s) -3.71 -1.81 0.02; Ru(s) 3.55 -1.01 -0.09"}}, "notes": ["Whatever has over nine atoms other than H is in a wider cell than the rest. Each energy is taken against its own cell's clean slab."], "doubts": ["Some of these results are doubtful; see the notes after them."], "notes_on_the_results": {"doubts": ["Ru(dmbd)(CO)2* is 0.18 eV higher in rev-vdW-DF2 in the lowest pose found with no bond past the usual limit."]}, "run_times": ["a search for a fragment's poses with the learned potential PET-MAD (121 atoms): 1,040 s on 16 vCPUs (AMD EPYC).", "a search for a step's saddles with the learned potential PET-MAD (121 atoms): 5,938 s on 16 vCPUs (AMD EPYC).", "rev-vdW-DF2 search for a saddle and its ends in our DFT code, with the learned potential PET-MAD choosing the steps, 3 runs (121 atoms): 1,012 to 4,074 s each on 16 vCPUs (AMD EPYC, Intel Xeon).", "rev-vdW-DF2 relaxation of a slab in our DFT code (100 atoms): 60 s on 16 vCPUs (AMD EPYC).", "rev-vdW-DF2 single point on a slab in our DFT code, with a search for lower electronic states, 3 runs (100 to 121 atoms): 44 to 2,348 s each on 16 vCPUs (AMD EPYC, Intel Xeon).", "r²SCAN+rVV10 single point on a slab in our DFT code, with a search for lower electronic states, 2 runs (100 to 121 atoms): 226 to 273 s each on 16 vCPUs (AMD EPYC).", "optB88-vdW single point on a slab in our DFT code, with a search for lower electronic states, 2 runs (100 to 121 atoms): 54 to 84 s each on 16 vCPUs (AMD EPYC).", "RPBE single point on a slab in our DFT code, with a search for lower electronic states, 2 runs (100 to 121 atoms): 59 to 235 s each on 16 vCPUs (Intel Xeon).", "searches for saddles and their ends with a learned potential, and not DFT (121 atoms): 75 s on one shared H100.", "rev-vdW-DF2 force constants of an adsorbate by finite differences in our DFT code, 4 runs (121 atoms): 1,279 to 4,522 s each on 16 vCPUs (AMD EPYC, Intel Xeon)."]}